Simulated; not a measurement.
{"property": "hyperfine couplings of a paramagnetic defect, as ESR and ENDOR would see them", "host": "rutile TiO₂", "formula": "TiO2", "defect": "Ru on a site of Ti", "symbol": "Ru_Ti", "charge": 0, "spin_S": "1", "method": "Every coupling is calculated by DFT, and not measured, in the plane-wave PAW program VASP 6.6.1 (a patched build), with the tensors as in Szász, Hornos, Marsman and Gali (Phys. Rev. B 88, 075202). Each is under its method's name: the screened hybrid HSE06; DD-PBE0, an unscreened hybrid with a share of 1/ε∞ = 0.143 of exact exchange (with ε∞ from r²SCAN in our DFT code); the meta-GGA r²SCAN; or the GGA PBEsol. With less exact exchange a trapped carrier tends to spread further. The cell has 144 sites, on r²SCAN's lattice from our DFT code, with the Γ point alone, a cutoff of 400 eV and the PAW files O, Ru_sv_GW and Ti_sv. The starting structure and the spin came from an earlier search over sites, shapes and spins, in r²SCAN and HSE06 in our DFT code. HSE06 relaxed it at that spin, aiming at forces under 0.05 eV/Å. Each method was then made self-consistent at that one structure and spin, from HSE06's orbitals. The contact term includes VASP's perturbative term for the core's polarisation at O, Ru and Ti, which VASP finds with a GGA's potential in every method. No zero-field splitting is given, since this method can't give one for spins on heavier atoms or on separate anions. The calculation is scalar-relativistic, with no spin–orbit coupling, and so has no g shift and no orbital term. It has no vibrations either. Nuclear spins, moments and abundances are from EasySpin's table, after Stone (IAEA INDC(NDS)-0658 and 0650).", "lab_check": "For transition-metal guests' own nuclei, the method missed its check against 28 measured couplings: HSE06's median error in a coupling's size was 39%, with 8 within 30%. DD-PBE0's was 39%, r²SCAN's 51% and PBEsol's 48%. Even the 16 d³ and d⁵ ions of V to Fe, which have little orbital moment, were all too small in size in HSE06, by 30 to 57%. The 5 d⁷ and d⁸ ions of Co, Ni and Cu, whose orbital term is left out, were all too large, by 15 to 216%. For nuclei other than transition-metal guests' own, the method passed its check against 73 measured couplings of 45 centres: HSE06's median error in a coupling's size was 7%, with 65 within 30%. DD-PBE0's was 7%, r²SCAN's 10% and PBEsol's 19%. HSE06's median error in 16 measured quadrupole couplings' sizes was 8%, and 58 of 71 centres had the point group of their source's model. Signs weren't checked, and many of the measured values were read from abstracts or from others' tables. Another 8 measured centres have no finished calculation.", "known_error": "In tests in HSE06 on a few centres, the largest coupling of the atom with the most spin changed by up to 7% in a cell twice as large (5 centres, in SiC, AlN, Si₃N₄ and HfO₂), by up to 3% with a higher cutoff and finer grids (9 centres), and by under 1% when relaxed further (10). In the first two of those tests, weaker couplings changed by up to 11% and 6%. All of those were at the Γ point. For five more centres in smaller cells of InGaZnO₄, In₂O₃ and ZnO, three of them at a mean-value point, the higher cutoff and finer grids changed none by over 4%. In narrower gaps the spin reaches further, and the errors are larger: for Se⁺ in Si, in PBEsol, 512 sites on a mesh changed the nearest Si's coupling by about 20%, and a weaker one by over a factor of two. Each PAW file was tested on a few small radicals or free ions, against all-electron X2C in PySCF in the same functional, with the coupling's operator by our own code. Each isotope below has VASP's error in a for the worst test with s-like spin, and for the worst with pure p or d spin, whose a comes from polarisation alone, where there was such a test. Those errors are percentages of the all-electron HSE06 value, and a positive one lies on the side away from zero. With p or d spin, much of r²SCAN's and PBEsol's difference from HSE06 in a is this error in the core's treatment, so b and the atoms' spins compare the functionals more fairly. The field gradients weren't tested in that way. Quadrupole couplings of B, Zn, Ga, Ge and In may be somewhat off. Searching 47 defects again, with three times the random moves, found a state that was over 0.1 eV lower at 5 of their 154 stable charges (3%), all in oxides.", "definitions": "Couplings are for H = S·A·I, with the state's whole spin S, and include the sign of the isotope's magnetic moment. The isotropic part a is the contact term. The axial part b is half of the dipolar principal value of largest size, so an axial tensor has a + 2b along its axis and a − b across it. At g = 2, 28.0 MHz splits a line by 1 mT. Vzz is the electric field gradient's principal value of largest size, and η is |Vxx − Vyy|/|Vzz|. In the methods other than HSE06, b and Vzz are from the principal values whose axes lie nearest to HSE06's. An atom's spin is the net spin, in electrons, of all the space that is nearer to it than to any other atom, so a vacancy's is shared among its neighbours. The parts by angular momentum are those within its PAW sphere, which misses much of a diffuse orbital and can take in some of a neighbour's. Places are in Å from the defect's middle. They and the axes are in the Cartesian frame of the primitive cell below. A small v is a vacancy.", "notes": ["Spin lies in the d shell of Ru. Except in high-spin d⁵ and octahedral d³, the missing orbital term can change its couplings by up to a factor of three, or even their sign.", "The quadrupole coupling of Ru may be somewhat off, through its PAW file."], "structure_in_HSE06": {"in_words": "One Ru lies on a 6-fold site of Ti, with 6 O at 1.94 to 2.00 Å.", "atoms_as_element_x_y_z_spin": ["Ru 0.00 0.00 0.00 1.51", "O 1.38 1.38 0.00 0.11", "O -1.38 -1.38 0.00 0.11", "O 0.92 -0.92 -1.53 0.05", "O 0.92 -0.92 1.53 0.05", "O -0.92 0.92 -1.53 0.05", "O -0.92 0.91 1.53 0.05"]}, "spin_on_all_atoms_by_element": {"HSE06": {"O": 0.45, "Ru": 1.51, "Ti": 0.03}, "DD-PBE0": {"O": 0.51, "Ru": 1.44, "Ti": 0.05}, "r²SCAN": {"O": 0.53, "Ru": 1.43, "Ti": 0.04}, "PBEsol": {"O": 0.62, "Ru": 1.29, "Ti": 0.09}}, "isotopes": {"¹⁰¹Ru": {"I": "5/2", "γ/2π_MHz/T": -2.195, "Q_barn": 0.46, "natural_abundance_percent": 17.06, "tests_on_radicals": {"with pure d spin": {"all_electron_a_in_HSE06_MHz": 149, "VASP's_error_percent": {"HSE06": 1, "r²SCAN": 4, "PBEsol": 0}}}}, "¹⁷O": {"I": "5/2", "γ/2π_MHz/T": -5.774, "Q_barn": -0.0256, "natural_abundance_percent": 0.038, "tests_on_radicals": {"with s-like spin": {"all_electron_a_in_HSE06_MHz": -275, "VASP's_error_percent": {"HSE06": 3, "r²SCAN": 15, "PBEsol": 6}}, "with pure p spin": {"all_electron_a_in_HSE06_MHz": -58.8, "VASP's_error_percent": {"HSE06": 5, "r²SCAN": 69, "PBEsol": 19}}, "VASP's_error_in_b_in_HSE06_percent": 2}}, "⁴⁷Ti": {"I": "5/2", "γ/2π_MHz/T": -2.404, "Q_barn": 0.302, "natural_abundance_percent": 7.44, "tests_on_radicals": {"with pure d spin": {"all_electron_a_in_HSE06_MHz": 54.8, "VASP's_error_percent": {"HSE06": 21, "r²SCAN": -7}}, "with s-like spin": {"all_electron_a_in_HSE06_MHz": -40.1, "VASP's_error_percent": {"HSE06": -18, "r²SCAN": 28, "PBEsol": -20}}, "VASP's_error_in_b_in_HSE06_percent": 6}}}, "about_the_shells": "No symmetry was imposed on the runs. The approximate point group has those of the crystal's operations that keep the nearby atoms within 0.07 Å (0.2 Å in a flexible network, if its bonds match), and the main spins and their couplings within 15%, in HSE06 or on a mesh if one was run. Spins and tensors are averaged over it, since the supercell and its k-point often have less symmetry than the defect. Where they split like nuclei by more than that, the group found is too low. A shell is the nuclei of one element that lie about as far from the defect's middle and whose principal values match within about 5% of the largest, by symmetry or by chance. Its values are their mean, and its place, neighbours and axis are those of one of them. Only the defect's own atoms, those with the most spin and the most strongly coupled are given, and none that lies nearly as close to the defect's image in the next cell. The values are for one frozen structure, whose spin can be gathered on fewer atoms than ESR finds. A real centre that hops or tunnels between like distortions shows their average, and one on another of the host's sites may differ.", "approximate_point_group": "D2h", "shells": [{"nucleus": "¹⁰¹Ru", "count": 1, "role": "the defect's own and the one with the most spin in HSE06", "place_Å": "0.00 0.00 0.00", "neighbours": "6 O at 1.94 to 2.00 Å", "spin_on_each_atom": {"HSE06": 1.513, "DD-PBE0": 1.44, "r²SCAN": 1.429, "PBEsol": 1.29}, "spin_in_its_sphere_in_HSE06": {"s": 0.006, "p": 0.005, "d": 1.482, "f": 0.001}, "isotropic_a_MHz": {"HSE06": 76.8, "DD-PBE0": 69.7, "r²SCAN": 76.6, "PBEsol": 48.1}, "core's_part_of_a_in_HSE06_MHz": 21.3, "axial_b_MHz": {"HSE06": -18.3, "DD-PBE0": -17.3, "r²SCAN": -15.8, "PBEsol": -15.2}, "principal_values_in_HSE06_MHz": [96.5, 93.9, 40.2], "axis_of_b_in_HSE06": "0.71 0.71 0.00", "quadrupole_coupling_eQVzz/h_MHz": {"HSE06": 157, "DD-PBE0": 144, "r²SCAN": 132, "PBEsol": 115}, "η_in_HSE06": 0.34}, {"nucleus": "¹⁷O", "count": 4, "place_Å": "-0.92 0.91 1.53", "from_the_nearest_atom_with_the_most_spin_Å": 2.0, "neighbours": "2 Ti at 1.91 to 1.97 Å and 1 Ru at 2.00 Å", "spin_on_each_atom": {"HSE06": 0.046, "DD-PBE0": 0.051, "r²SCAN": 0.052, "PBEsol": 0.061}, "spin_in_its_sphere_in_HSE06": {"s": 0.001, "p": 0.031}, "isotropic_a_MHz": {"HSE06": -1.58, "DD-PBE0": -1.34, "r²SCAN": -3.7, "PBEsol": -0.81}, "core's_part_of_a_in_HSE06_MHz": 2.76, "axial_b_MHz": {"HSE06": -4.77, "DD-PBE0": -4.89, "r²SCAN": -4.85, "PBEsol": -4.98}, "principal_values_in_HSE06_MHz": [-11.1, 4.01, 2.37], "axis_of_b_in_HSE06": "0.71 0.71 0.00", "quadrupole_coupling_eQVzz/h_MHz": {"HSE06": -3.87, "DD-PBE0": -3.72, "r²SCAN": -3.64, "PBEsol": -3.5}, "η_in_HSE06": 0.36}, {"nucleus": "¹⁷O", "count": 2, "place_Å": "-1.38 -1.38 0.00", "from_the_nearest_atom_with_the_most_spin_Å": 1.95, "neighbours": "1 Ru at 1.95 Å and 2 Ti at 1.99 Å", "spin_on_each_atom": {"HSE06": 0.106, "DD-PBE0": 0.112, "r²SCAN": 0.116, "PBEsol": 0.121}, "spin_in_its_sphere_in_HSE06": {"s": 0.001, "p": 0.07}, "isotropic_a_MHz": {"HSE06": -0.95, "DD-PBE0": -0.34, "r²SCAN": -5.64, "PBEsol": 0.71}, "core's_part_of_a_in_HSE06_MHz": 6.24, "axial_b_MHz": {"HSE06": 4.42, "DD-PBE0": 4.47, "r²SCAN": 4.24, "PBEsol": 4.45}, "principal_values_in_HSE06_MHz": [-9.11, 7.89, -1.62], "quadrupole_coupling_eQVzz/h_MHz": {"HSE06": -3.61, "DD-PBE0": -3.37, "r²SCAN": -3.27, "PBEsol": -2.96}, "η_in_HSE06": 0.57}, {"nucleus": "⁴⁷Ti", "count": 4, "place_Å": "-2.31 -2.30 1.50", "from_the_nearest_atom_with_the_most_spin_Å": 3.59, "neighbours": "6 O at 1.91 to 1.99 Å", "spin_on_each_atom": {"HSE06": 0.009, "DD-PBE0": 0.012, "r²SCAN": 0.013, "PBEsol": 0.018}, "spin_in_its_sphere_in_HSE06": {"p": 0.001, "d": 0.008}, "isotropic_a_MHz": {"HSE06": -0.44, "DD-PBE0": -0.4, "r²SCAN": -0.49, "PBEsol": -0.23}, "core's_part_of_a_in_HSE06_MHz": 0.22, "axial_b_MHz": {"HSE06": -0.26, "DD-PBE0": -0.28, "r²SCAN": -0.29, "PBEsol": -0.33}, "principal_values_in_HSE06_MHz": [-0.95, -0.24, -0.13], "axis_of_b_in_HSE06": "-0.54 -0.54 0.65", "quadrupole_coupling_eQVzz/h_MHz": {"HSE06": -18.5, "DD-PBE0": -17.7, "r²SCAN": -17.6, "PBEsol": -16.0}, "η_in_HSE06": 0.28}, {"nucleus": "¹⁷O", "count": 8, "place_Å": "-3.70 -0.89 1.48", "from_the_nearest_atom_with_the_most_spin_Å": 4.08, "neighbours": "3 Ti at 1.95 to 1.98 Å", "spin_on_each_atom": {"HSE06": 0.002, "DD-PBE0": 0.003, "r²SCAN": 0.003, "PBEsol": 0.004}, "spin_in_its_sphere_in_HSE06": {"p": 0.002}, "isotropic_a_MHz": {"HSE06": -0.25, "DD-PBE0": -0.25, "r²SCAN": -0.37, "PBEsol": -0.21}, "core's_part_of_a_in_HSE06_MHz": 0.14, "axial_b_MHz": {"HSE06": -0.3, "DD-PBE0": -0.33, "r²SCAN": -0.34, "PBEsol": -0.39}, "principal_values_in_HSE06_MHz": [-0.86, 0.06, 0.04], "axis_of_b_in_HSE06": "0.79 0.22 -0.57", "quadrupole_coupling_eQVzz/h_MHz": {"HSE06": 1.71, "DD-PBE0": 1.45, "r²SCAN": 1.35, "PBEsol": 1.01}, "η_in_HSE06": 0.87}, {"nucleus": "¹⁷O", "count": 4, "place_Å": "3.19 3.19 2.95", "from_the_nearest_atom_with_the_most_spin_Å": 5.39, "neighbours": "3 Ti at 1.91 to 1.99 Å", "spin_on_each_atom": {"HSE06": 0.003, "DD-PBE0": 0.003, "r²SCAN": 0.004, "PBEsol": 0.005}, "spin_in_its_sphere_in_HSE06": {"p": 0.002}, "isotropic_a_MHz": {"HSE06": -0.23, "DD-PBE0": -0.22, "r²SCAN": -0.31, "PBEsol": -0.18}, "core's_part_of_a_in_HSE06_MHz": 0.19, "axial_b_MHz": {"HSE06": -0.23, "DD-PBE0": -0.27, "r²SCAN": -0.29, "PBEsol": -0.33}, "principal_values_in_HSE06_MHz": [-0.69, 0.05, -0.04], "axis_of_b_in_HSE06": "0.42 0.42 0.80", "quadrupole_coupling_eQVzz/h_MHz": {"HSE06": 1.72, "DD-PBE0": 1.47, "r²SCAN": 1.38, "PBEsol": 1.05}, "η_in_HSE06": 0.92}, {"nucleus": "¹⁷O", "count": 8, "place_Å": "-3.20 1.41 2.96", "from_the_nearest_atom_with_the_most_spin_Å": 4.58, "neighbours": "3 Ti at 1.94 to 1.98 Å", "spin_on_each_atom": {"HSE06": 0.002, "DD-PBE0": 0.002, "r²SCAN": 0.003, "PBEsol": 0.004}, "spin_in_its_sphere_in_HSE06": {"p": 0.001}, "isotropic_a_MHz": {"HSE06": -0.11, "DD-PBE0": -0.11, "r²SCAN": -0.2, "PBEsol": -0.1}, "core's_part_of_a_in_HSE06_MHz": 0.12, "axial_b_MHz": {"HSE06": -0.23, "DD-PBE0": -0.27, "r²SCAN": -0.29, "PBEsol": -0.39}, "principal_values_in_HSE06_MHz": [-0.56, 0.14, 0.1], "axis_of_b_in_HSE06": "0.74 -0.49 -0.45", "quadrupole_coupling_eQVzz/h_MHz": {"HSE06": 1.71, "DD-PBE0": 1.45, "r²SCAN": 1.35, "PBEsol": 0.99}, "η_in_HSE06": 0.85}, {"nucleus": "⁴⁷Ti", "count": 2, "place_Å": "0.01 0.00 2.93", "from_the_nearest_atom_with_the_most_spin_Å": 2.93, "neighbours": "6 O at 1.91 to 1.99 Å", "spin_on_each_atom": {"HSE06": -0.003, "DD-PBE0": -0.002, "r²SCAN": -0.005, "PBEsol": -0.002}, "spin_in_its_sphere_in_HSE06": {"d": -0.002}, "isotropic_a_MHz": {"HSE06": 0.29, "DD-PBE0": 0.28, "r²SCAN": 0.33, "PBEsol": 0.23}, "core's_part_of_a_in_HSE06_MHz": -0.07, "axial_b_MHz": {"HSE06": -0.18, "DD-PBE0": -0.17, "r²SCAN": -0.18, "PBEsol": -0.15}, "principal_values_in_HSE06_MHz": [0.55, 0.39, -0.06], "axis_of_b_in_HSE06": "0.00 0.00 1.00", "quadrupole_coupling_eQVzz/h_MHz": {"HSE06": -15.3, "DD-PBE0": -14.3, "r²SCAN": -13.9, "PBEsol": -12.1}, "η_in_HSE06": 0.94}], "agreement_between_methods": {"about": "Each is against HSE06. The overlap is 1 − Σ|s − s′|/Σ(|s| + |s′|) over all atoms, and is 1 where their spins are the same. The counts and the mean are over the shells above that have a principal value of 5 MHz or more in HSE06, and the mean is of the changes' sizes, in the principal value whose axis lies nearest to that of HSE06's largest.", "DD-PBE0": {"overlap_of_the_atoms'_spins": 0.96, "shells_with_the_same_sign_of_a": "3 of 3", "same_strongest_shell": true, "mean_change_in_the_largest_principal_value_percent": 5}, "r²SCAN": {"overlap_of_the_atoms'_spins": 0.95, "shells_with_the_same_sign_of_a": "3 of 3", "same_strongest_shell": true, "mean_change_in_the_largest_principal_value_percent": 24}, "PBEsol": {"overlap_of_the_atoms'_spins": 0.89, "shells_with_the_same_sign_of_a": "2 of 3", "same_strongest_shell": true, "mean_change_in_the_largest_principal_value_percent": 19}}, "host_crystal": {"space_group": "P4_2/mnm", "primitive_cell_Å": ["0.0000 0.0000 2.9532", "4.5962 0.0000 0.0000", "0.0000 4.5962 0.0000"], "supercell_matrix": [[3, 0, 2], [-3, 2, 0], [-3, 0, 2]], "nearest_image_Å": 12.8}, "run_times": ["a rough start in PBEsol or PBEsol+U, an HSE06 relaxation, and the couplings in HSE06 and then in the three other methods, in VASP (144 atoms): 10,361 s on 16 vCPUs (Intel Xeon)."]}